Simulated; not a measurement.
{"formula": "Hg2CdTe2S", "space_group": "Cmc2_1", "property": "infrared spectrum", "method": {"name": "r²SCAN+rVV10, from the harmonic vibrations at Γ and the Born charges, with the response to a field in r²SCAN", "program": "dft", "known_error": "In our tests of r²SCAN on 200 measured infrared and Raman lines of 41 crystals, half of the frequencies were within 1.6% and nine in ten within 7%, soft ones worst, but no intensity was compared with a measurement."}, "notes": ["By symmetry, the optical modes are 8A2, seen in Raman spectra alone; and 9A1 + 7B1 + 9B2, seen in both Raman and infrared spectra.", "Only a few kinds of bond are examined in naming a mode's motion, so it may also stretch others.", "The lines are at their harmonic, transverse frequencies. Stability away from Γ wasn't calculated. Intensities are areas, averaged over directions and for a mole of the formula as it's written. A relative one has the largest as 100, and is null where symmetry forbids the line. Brackets give the direction of the field that is absorbed. Only the main shares of the kinetic energy are given.", "The remaining notes are on the crystal's structure and ground state.", "The ground state's two gaps alone don't show whether spin–orbit coupling has inverted the bands.", "With spin–orbit coupling a gap in r²SCAN+rVV10 is usually too narrow, unless the bands are inverted, so it needn't be nearer the real one than the gap without."], "caution": "Some of these results are doubtful; see the notes after them.", "values": {"infrared_active_lines": 25, "strongest_line_cm-1": null}, "structure": {"cell": {"a": 13.361, "b": 7.68, "c": 7.307}, "sites": [["Hg", "8b", 0.1575, 0.1805, 0], ["Cd", "4a", 0, 0.3595, 0.4562], ["Te", "8b", 0.1608, 0.1709, 0.6125], ["S", "4a", 0, 0.3436, 0.1097]], "relaxed_in": "r²SCAN+rVV10", "starting_structure": "a calculated one from the Alexandria database"}, "ground_state": {"method": "r²SCAN+rVV10", "program": "dft", "energy_above_hull_meV_per_atom": 56, "magnetic_order": "none"}, "notes_on_the_results": {"notes": ["In r²SCAN+rVV10 the least direct gap is only 0.21 eV, under our limit of 0.3 eV, below which the response to a field may not be converged. So the spectrum's numbers are only as calculated, and none but the number of lines counts as a value.", "The second strongest line, at 249 cm⁻¹, is 88% as strong as the strongest, so a small error could make them change places.", "The Born charges, as means over directions and each element's atoms, are 2.74 for Hg, 2.37 for Cd, −2.35 for Te and −3.16 for S.", "The lowest frequency is too near zero to tell whether the crystal would distort, since for such a vibration a real one under 20 cm⁻¹ can't be told from an imaginary one.", "The highest longitudinal wave lies at 282 cm⁻¹.", "Spin–orbit coupling more than halves the gap in r²SCAN+rVV10, so these values, which leave it out, may be far off.", "The remaining notes are on the crystal's structure and ground state.", "In r²SCAN+rVV10, a gap as narrow as this crystal's is often half the real one, or less."]}, "run_times": {"this_property": ["r²SCAN+rVV10 finite-difference Γ-point phonons with their ground state (12 atoms, 5×5×5 k-mesh): 5.0 min on 16 vCPUs (AMD EPYC).", "r²SCAN DFPT permittivity and Born charges with their ground state (12 atoms, 5×5×5 k-mesh, 648-point k-mesh for the density and further k-points of its own for the field's response): 3.1 min on 16 vCPUs (AMD EPYC).", "Together these used 2.2 vCPU-hours."]}}